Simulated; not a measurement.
{"formula": "Cu2V2O7", "space_group": "C2/c", "property": "surface energy and band edges", "of": {"face": "(0 1 1)", "termination": "O, with O at 0.24 Å and 3 O at 1.13 Å beneath it as cut"}, "method": {"name": "r²SCAN on a slab, with HSE06 for the band edges that are marked so", "program": "dft", "known_error": "Magnets with a gap are untested, and on ten faces of other crystals ionisation energies were on average 0.8 eV too low in r²SCAN and 0.4 eV off in HSE06, and up to 1.7 and 1.1 too low."}, "notes": ["The slab was started in the crystal's magnetic order, and no other was tried at the face.", "The band edges are the crystal's own, and leave out the face's states in the gap.", "The moments are sizes, for each element's outermost atoms, however deep those lie. Each is within a sphere whose radius is about 0.4 of its atom's shortest bond, so a change in that bond at the face changes the value by that alone.", "The cut isn't flat, but goes round some atoms.", "The cut breaks 10.4 Cu–O (1.90 to 2.28 Å) bonds per nm², for the two new faces together.", "The slab's atoms weren't shaken in DFT, so any distortion that orders the orbitals at the face may have been missed. In our tests with a U on six faces whose ions have a choice of orbitals, shaking lowered two surface energies, by 12 and 23%.", "The slab is bare and stoichiometric. A learned potential (PET-OMat) chose its cut and starting positions, from which r²SCAN relaxed it, with its middle held. A reconstruction may have been missed.", "The remaining notes are on the crystal's structure and ground state.", "r²SCAN can choose the wrong magnetic order, or give one to a crystal that really has none."], "caution": "The crystal's structure or ground state is in some doubt; see the notes after the results.", "values": {"surface_energy_J_per_m2": 0.56, "ionisation_energy_eV": 7.77, "electron_affinity_eV": 6.41, "ionisation_energy_hse06_eV": 9.0, "electron_affinity_hse06_eV": 5.43, "gap_at_face_eV": 1.04, "empty_surface_states_below_conduction_bottom_eV": 0.32, "tensile_surface_stress_averaged_over_directions_N_per_m": 1.2, "outer_atoms_move_out_from_slab_middle_A": {"O": -0.07}, "moment_within_spheres_of_topmost_atoms_μB": {"Cu": 0.59}, "their_moment_within_spheres_in_the_crystal_μB": {"Cu": 0.66}}, "structure": {"cell": {"a": 7.75, "b": 7.951, "c": 10.087, "beta": 109.85}, "sites": [["Cu", "8f", 0.1888, 0.0714, 0.4856], ["V", "8f", 0.2211, 0.2799, 0.7861], ["O", "4e", 0, 0.6304, 0.25], ["O", "8f", 0.1236, 0.0899, 0.1026], ["O", "8f", 0.2261, 0.0955, 0.8633], ["O", "8f", 0.2396, 0.2511, 0.3731]], "relaxed_in": "r²SCAN", "starting_structure": "a measured one from the Crystallography Open Database", "slab": {"atoms": 132, "thickness_A": 18.3, "surface_cell": {"a": 7.75, "b": 12.84, "gamma": 105.5}}}, "ground_state": {"method": "r²SCAN", "program": "dft", "energy_above_hull_meV_per_atom": 0, "magnetic_order": "antiferromagnetic"}, "notes_on_the_results": {"notes": ["The remaining notes are on the crystal's structure and ground state.", "Without a U, the gap in r²SCAN of a compound with moments on an open d shell can be several times too narrow."]}, "run_times": {"this_property": ["The learned potential PET-OMat, first guess at the structure, which DFT may not use (22 atoms): 9 s on 4 vCPUs (Intel Xeon).", "The learned potential PET-OMat, screening and relaxations of candidate slabs, 3 runs (at most 96 atoms): from 98 s (1 face) to 9.7 min (14 faces) on 16 vCPUs, summing to 13 min.", "r²SCAN relaxation in a fixed cell, 6 runs (spin-polarised, cell with vacuum): from 1.8 min (44 atoms, 6 k-points, 4 steps) to 2.6 h (132 atoms, 6 k-points, 7 steps) on 16 vCPUs (AMD EPYC), summing to 3.3 h.", "r²SCAN single point, 11 runs (spin-polarised): from 22 s (22 atoms, 48 k-points) to 8.4 min (88 atoms, 12 k-points, cell with vacuum) on 16 vCPUs, summing to 33 min.", "r²SCAN single point (132 atoms, 12 k-points, spin-polarised, cell with vacuum): 13 min on 32 vCPUs (AMD EPYC).", "r²SCAN single point with band energies (132 atoms, 12 k-points, bands at 17 k-points, spin-polarised, cell with vacuum): 38 min on 32 vCPUs (AMD EPYC).", "r²SCAN single point with band energies (22 atoms, 30 k-points, bands at 1 k-point, spin-polarised): 67 s on 4 vCPUs (AMD EPYC).", "r²SCAN single point with band energies, 2 runs (66 atoms, spin-polarised, cell with vacuum): 10 min (18 k-points, bands at 22 k-points) and 17 min (16 k-points, bands at 38 k-points) on 16 vCPUs (AMD EPYC).", "HSE06 single point with band energies (22 atoms, 30 k-points, bands at 3 k-points, spin-polarised): 5.2 min on 16 vCPUs (AMD EPYC).", "HSE06 single point (88 atoms, 6 k-points, spin-polarised, cell with vacuum): 2.7 h on 32 vCPUs (AMD EPYC).", "HSE06 single point, 2 runs (44 atoms, spin-polarised, cell with vacuum): 44 min (9 k-points) and 48 min (6 k-points) on 16 vCPUs (AMD EPYC).", "Together these used 213 vCPU-hours.", "These runs were for 3 cuts of its faces together."]}}